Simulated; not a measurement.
{"material": "amorphous Ga₁₂Se₅₃S₃₅", "family": "infrared chalcogenide glasses", "design": {"base": "Se", "second": "S", "second_percent": 35, "third": "Ga", "third_percent": 12, "fourth": null, "fourth_percent": 0}, "nominal_atomic_percent": {"Ga": 12.0, "S": 35.0, "Se": 53.0}, "method": "One cell of this glass. A learned potential (a NEP) made a melt of about 100 atoms at 1400 K. The DFT code then cooled it on r²SCAN+rVV10's own forces, from 1200 to 300 K at 14 K/ps under 0.3 GPa, at Γ, with large-core PAW datasets, a cutoff of 300 eV, a smearing of 0.15 eV, steps of 7 fs and a loose convergence of the electrons. It then relaxed the atoms and the volume at 0 K, with its usual datasets. One cell's values scatter about the glass's. The load was chosen to bring six trial glasses near their measured densities when a learned potential cooled them. So fast a quench leaves more disorder than a real glass has, and the composition may really crystallise or unmix. The DFT code calculated the cells in r²SCAN+rVV10 at Γ, without spin. A cell counts as relaxed if no force is over 0.15 eV/Å. A learned potential proposes how the ions follow a strain or a field, and directions in which it slides are pinned. That can leave one cell's modulus a fifth too high. The moduli are Voigt's averages, an upper bound. Neighbours are counted within 0.4 Å of the sum of their covalent radii but not across four-membered rings, and their means are over the atoms. The mean bond length averages each kind of bond's median. The formation energy is from the elements' crystals, in the same build and at the same cutoff but on their own k-meshes, with no correction. The electrons' responses are plain r²SCAN's. ε∞ and the Born charges are by perturbation theory, on a shifted 2×2×2 mesh. The spectrum is the DFT code's, of independent electrons on a 2×2×2 mesh, with the empty bands raised by HSE06's shift. Tauc's line is fitted where α is 100,000 to 400,000 per cm. The index is at 1550 nm, from that spectrum alone. The index leaves out the defects' absorption, below the Tauc gap or under 0.25 eV in r²SCAN. From that cut up to the foot of the range of Tauc's fit, or to 0.2 eV above the cut if that is higher, ε₂ is capped by a curve of Tauc's form, (1 − cut/E)², which is scaled to meet the spectrum there, so that ε₂ falls to zero with no step. That shape is a choice. The cut, and the share of ε₂ that the cap keeps, are the whole glass's. A nearly gapless cell's index can be a fifth from the others'. The gap between a cell's HSE06 levels is left out where its gap at Γ in r²SCAN+rVV10 is under 0.25 eV, as such a cell may have a lower state with spin.", "check_against_measurements": "None of these values has been checked against measurements.", "atoms_in_the_cell": {"Ga": 12, "S": 35, "Se": 53}, "density_g_per_cm3": 3.609, "youngs_modulus_gpa": null, "mean_coordination": 2.34, "mean_bond_length_angstrom": 2.296, "formation_energy_ev_per_atom": -0.102, "refractive_index": 2.417, "tauc_gap_ev": 1.599, "bulk_modulus_gpa": null, "shear_modulus_gpa": null, "hse06_gap_between_levels_at_gamma_ev": null, "failures": ["It gave no response to a field. Its gap in r²SCAN is under 0.25 eV, at Γ or on a 2×2×2 mesh, which is too narrow for a response to a field."], "structure_relaxed_by_dft": {"cubic_cell_side_angstrom": 14.139, "positions_angstrom": {"Ga": [[13.49, 8.899, 0.658], [3.172, 1.187, 8.225], [6.442, 0.081, 7.466], [0.708, 2.599, 9.689], [0.663, 6.503, 11.598], [7.085, 5.217, 8.591], [10.698, 10.92, 1.542], [3.748, 4.901, 10.163], [11.384, 9.417, 12.342], [3.382, 13.615, 5.634], [4.548, 7.316, 7.569], [0.385, 1.563, 5.88]], "S": [[5.944, 5.119, 10.506], [9.349, 9.803, 9.693], [10.19, 12.871, 12.522], [9.052, 6.427, 9.165], [1.68, 0.356, 4.499], [9.914, 1.936, 10.738], [6.204, 6.08, 6.732], [6.115, 9.602, 0.148], [8.504, 11.319, 1.972], [3.813, 8.608, 5.877], [1.223, 5.673, 2.874], [2.55, 13.2, 12.121], [5.551, 1.764, 13.77], [3.841, 1.092, 0.649], [13.305, 7.325, 6.339], [11.524, 3.274, 6.079], [13.317, 13.933, 13.664], [6.795, 8.887, 4.014], [13.81, 3.553, 0.694], [0.853, 0.918, 8.073], [8.21, 1.031, 10.982], [3.568, 9.919, 9.513], [8.395, 13.951, 6.423], [11.254, 9.189, 10.053], [4.924, 3.582, 3.984], [7.878, 2.192, 3.98], [8.189, 5.823, 3.116], [9.939, 10.962, 13.343], [14.138, 6.782, 13.888], [0.459, 8.325, 5.139], [8.377, 11.959, 3.893], [5.462, 12.325, 8.218], [2.002, 9.741, 10.785], [13.616, 0.061, 11.689], [5.946, 2.043, 3.158]], "Se": [[1.677, 11.656, 2.261], [12.546, 5.211, 0.037], [0.558, 8.236, 9.964], [8.157, 7.406, 12.217], [2.198, 0.979, 13.436], [2.599, 5.883, 8.205], [8.295, 10.045, 5.111], [6.175, 12.871, 12.158], [8.338, 8.308, 8.374], [7.922, 7.871, 2.387], [4.84, 5.432, 2.754], [3.293, 12.857, 8.107], [13.312, 2.334, 11.475], [12.051, 12.609, 2.598], [4.61, 11.853, 4.666], [8.965, 12.262, 7.775], [13.8, 4.636, 8.663], [0.017, 3.799, 2.904], [2.651, 5.403, 12.183], [1.567, 9.255, 1.894], [8.122, 3.093, 7.961], [4.101, 11.997, 12.967], [3.106, 2.471, 10.226], [4.617, 7.975, 0.276], [12.567, 11.446, 7.92], [12.706, 10.975, 4.225], [12.19, 1.236, 5.459], [9.189, 1.442, 2.397], [0.566, 4.0, 5.888], [13.514, 10.282, 12.921], [10.004, 6.499, 5.995], [3.93, 12.121, 2.435], [11.105, 0.11, 13.925], [8.393, 3.732, 13.578], [6.719, 1.827, 9.272], [9.765, 4.036, 11.789], [12.864, 5.205, 10.863], [6.851, 0.012, 14.006], [11.003, 12.978, 8.726], [9.963, 3.307, 1.198], [11.676, 3.452, 8.237], [10.263, 5.599, 3.823], [10.128, 7.652, 13.495], [2.581, 8.969, 13.864], [2.876, 5.236, 1.482], [4.886, 8.137, 9.801], [4.75, 1.449, 6.396], [7.012, 9.465, 12.289], [2.834, 4.252, 6.473], [1.89, 9.512, 6.42], [11.307, 8.421, 6.174], [11.631, 8.756, 2.088], [13.671, 12.245, 5.966]]}}, "notes_on_the_results": {"why_null": "Values of hse06_gap_between_levels_at_gamma_ev that aren't known to be sound are left out. Values of youngs_modulus_gpa, bulk_modulus_gpa and shear_modulus_gpa that aren't known to be sound are left out."}, "run_times": ["melt and quench on a learned NEP in LAMMPS, and an anneal on PET-MAD-S 1.6, of which only 4 hot melts are used here, 6 runs (100 atoms): 1,373 to 1,753 s each on 4 vCPUs (AMD EPYC).", "r²SCAN+rVV10 dynamics in the DFT code, for one of a quench's four stages, 16 runs (100 atoms): 238 to 451 s each on one H100.", "r²SCAN+rVV10 relaxation, 4 runs (100 atoms): 344 to 388 s each on 8 vCPUs (Intel Xeon).", "r²SCAN optical spectrum and HSE06 levels in the DFT code, 4 runs (100 atoms): 153 to 205 s each on 16 vCPUs (AMD EPYC, Intel Xeon).", "r²SCAN+rVV10 elastic constants in the DFT code, with the ions' moves proposed by the learned potential PET-MAD-S 1.6, 4 runs (100 atoms): 183 to 320 s each on 16 vCPUs (AMD EPYC, Intel Xeon).", "r²SCAN response to a field in the DFT code, 2 runs (100 atoms): 18 to 24 s each on one H100.", "r²SCAN+rVV10 force constants in the DFT code, along moves proposed by the learned potential PET-MAD-S 1.6, 2 runs (100 atoms): 155 to 174 s each on 16 vCPUs (AMD EPYC)."]}